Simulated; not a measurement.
{"formula": "K2Co(SO4)2·6H2O", "space_group": "P2_1/c", "property": "band gap and magnetic moments under pressure", "method": {"name": "r²SCAN+U (U = 2.3 eV on Co), from cells of slightly less and more volume with the shape and atoms relaxed, at 0 K", "program": "dft", "known_error": "In our tests of r²SCAN on nine mostly stiff crystals without moments, the gap's dE/d ln V was on average 1.0 eV from the measured one and its dE/dP 7 meV per GPa, though a soft crystal's error per GPa can be many times that, and those tests say nothing of a magnet's slopes."}, "notes": ["The remaining notes are on the crystal's structure and ground state.", "In our tests on oxides, the gap in r²SCAN with a U missed measured ones by 0.5 eV on average, and was about as often too wide as too narrow.", "r²SCAN+U can choose the wrong magnetic order, or give one to a crystal that really has none."], "caution": "Some of these results are doubtful; see the notes after them.", "structure": {"cell": {"a": 6.156, "b": 12.103, "c": 8.994, "beta": 104}, "sites": [["K", "4e", 0.3399, 0.1607, 0.6346], ["Co", "2a", 0, 0, 0], ["H", "4e", -0.0088, 0.1929, 0.8567], ["H", "4e", 0.078, 0.6021, 0.7702], ["H", "4e", 0.0907, 0.1217, 0.2566], ["H", "4e", 0.3201, 0.0833, 0.2254], ["H", "4e", 0.3358, 0.563, 0.3915], ["H", "4e", 0.3346, 0.646, 0.5265], ["S", "4e", 0.2793, 0.6327, 0.0858], ["O", "4e", 0.0283, 0.118, 0.8287], ["O", "4e", 0.0551, 0.6694, 0.102], ["O", "4e", 0.1697, 0.1101, 0.1756], ["O", "4e", 0.2584, 0.5747, 0.9388], ["O", "4e", 0.2971, 0.57, 0.4908], ["O", "4e", 0.3815, 0.5565, 0.2131], ["O", "4e", 0.4289, 0.7301, 0.094]], "relaxed_in": "r²SCAN+U (U = 2.3 eV on Co)", "starting_structure": "a measured one from the Crystallography Open Database"}, "values": {"gap_slope_with_pressure_meV_per_GPa": -19.6, "gap_slope_with_log_volume_eV": 0.55, "least_direct_gap_slope_with_log_volume_eV": 0.53, "log_moment_slope_with_log_volume": -0.01, "hydrostatic_bulk_modulus_GPa": 27.8}, "ground_state": {"method": "r²SCAN+U", "program": "dft", "energy_above_hull_meV_per_atom": 0, "band_gap_eV": 4.03, "magnetic_order": "ferromagnetic", "kind_of_order_is_decided_in_this_method": false}, "notes_on_the_results": {"notes": ["With 2% less and more volume (steps of 0.02 in ln V), and the shape and atoms relaxed, in the same magnetic order, the pressure changes by +0.59 and −0.52 GPa, which is a bulk modulus of 27.8 GPa. Each 1% of volume changes a by 0.37%, b by 0.32% and c by 0.29%, and the angles too.", "The r²SCAN+U gap changes by −11 meV when squeezed and by +11 meV when stretched, so dE/d ln V is 0.55 eV and dE/dP is −19.6 meV per GPa.", "The gap stays direct, so the least direct gap has nearly the same slope.", "The integral of the spin density's size, which is 0.10 μB per atom, changes by +0.01% when squeezed and by −0.01% when stretched, so d ln m/d ln V is −0.01. The net moment doesn't change.", "A slope of under 1 eV in the volume is within the method's error, so even its sign is unsure.", "The remaining notes are on the crystal's structure and ground state.", "The magnetic order is undecided, since the lowest states are too close to rank with confidence."]}, "run_times": {"this_property": ["r²SCAN+U relaxation in a fixed cell, 9 runs (62 atoms, 60 k-points, spin-polarised): from 75 s (2 steps) to 3.1 min (6 steps) on 16 vCPUs (AMD EPYC), summing to 18 min.", "r²SCAN+U single point with band energies, 3 runs (62 atoms, 60 k-points, bands at 41 k-points, spin-polarised): 78 to 86 s each on 16 vCPUs (AMD EPYC), summing to 4.2 min.", "Together these used 6.0 vCPU-hours."]}}